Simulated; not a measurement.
{"formula": "Pb", "space_group": "Fm-3m", "property": "relaxed structure and ground state", "method": {"name": "B3LYP", "program": "dft", "in_general": "The crystal is relaxed with density functional theory in a plane-wave PAW code, using B3LYP, a hybrid functional that was fitted to molecules, with a fifth of exact exchange, with spin. DFT starts from a learned potential's guess (PET-MAD or PET-OMat) where that lies near the starting structure, and from the starting structure too where the guess goes far. A few collinear magnetic orders are tried wherever a moment survives, and the relaxation keeps the starting symmetry unless such an order lowers it. All this is at 0 K, for perfectly ordered crystals, without zero-point energy, spin–orbit coupling, a Hubbard U or long-range dispersion forces. Here r²SCAN relaxes each crystal first and searches its magnetic orders. B3LYP then relaxes it again on a coarser k-mesh, and its energy is corrected to the usual mesh by the change that r²SCAN shows between the two. In HSE06, where we tested it, that leaves an error of about 2 meV per atom in an insulator, and up to 20 in a metal. Where both functionals give a crystal no moments and a gap of over 0.15 eV, and r²SCAN shows that the coarser mesh displaces its structure, that is corrected in the same way."}, "notes": ["B3LYP began from r²SCAN's result, and ran on a coarser k-mesh. Its energy is corrected to the usual mesh by the change that r²SCAN shows between the two, which in a metal leaves it uncertain by 5 to 20 meV per atom."], "structure": {"cell": {"a": 5.098}, "sites": [["Pb", "4a", 0, 0, 0]], "relaxed_in": "B3LYP", "starting_structure": "a measured one from the Crystallography Open Database", "before_relaxation": {"space_group": "Fm-3m", "cell": {"a": 4.95}, "sites": [["Pb", "4a", 0, 0, 0]]}}, "values": {"volume_Å3_per_atom": 33.13, "density_g_per_cm3": 10.39, "formation_energy_eV_per_atom": 0.0, "band_gap_eV": 0.0, "magnetic_order": "none"}, "measured": ["Measured at an unlisted temperature: a = 4.950 Å (Bouad et al., Journal of Solid State Chemistry 173, 189, 2003; COD 1531228). The relaxed volume is 9.2% larger."], "notes_on_the_results": {"notes": ["Relaxed Pb: space group Fm-3m, 1 atom in the primitive cell, 33.13 Å³ per atom, 10.39 g/cm³", "Neighbours: Pb has 12 Pb at 3.61 Å [cuboctahedron].", "Formation energy: 0.000 eV per atom, from fcc Pb (space group Fm-3m).", "Magnetism: no moments.", "r²SCAN had relaxed the crystal to 31.18 Å³ per atom.", "Band gap (B3LYP): none, so it is a metal."]}, "run_times": {"this_calculation": ["r²SCAN single point, 3 runs (1 atom): from 3 s (11×11×11 k-mesh) to 7 s (7×7×7 k-mesh, spin-polarised) on 4 vCPUs, summing to 15 s.", "r²SCAN relaxation, 2 runs (1 atom, 4 steps): 7 s (14×14×14 k-mesh) and 14 s (19×19×19 k-mesh) on 4 vCPUs (Intel Xeon).", "B3LYP relaxation (1 atom, 11×11×11 k-mesh, 3 steps): 53 s on 16 vCPUs (AMD EPYC).", "Together these used 17 vCPU-minutes."]}}